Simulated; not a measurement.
{"formula": "Fe5Ge3O12", "space_group": "Fdd2", "property": "relaxed structure and formation energy", "method": {"name": "r²SCAN+U (U = 2.5 eV on Fe)", "program": "dft", "known_error": "On oxides and halides with a U in our tests, it missed measured formation enthalpies by 0.03 eV per atom and volumes by 1% on average. Its competing phases and elements may have used any of our builds. Put on one zero, their energies agreed within 0.13 meV per atom in nine of ten, but about one magnetic run in fifty ended in another state."}, "notes": ["A learned potential took the relaxation's first steps, and DFT finished it. No distortion of lower symmetry was looked for, except any that an order of spins or orbitals brings, so the crystal may be unstable against one.", "The hull is built from a list of measured and predicted phases of these elements, in the same method. Most of those were relaxed by a learned potential and then loosely by DFT, which in a few left the potential's cell as it was.", "The energies of the metals with a U, and of O₂, F₂ and Cl₂, each have a shift that is fitted to measured formation enthalpies.", "A label such as Fe1 counts that element's sites, in the structure's order.", "The formation energy is relative to Fe's fitted energy, diamond Ge and O₂'s fitted energy.", "In our tests on oxides, the gap in r²SCAN with a U missed measured ones by 0.5 eV on average, and was about as often too wide as too narrow.", "r²SCAN+U can choose the wrong magnetic order, or give one to a crystal that really has none.", "With a U, an order of the d orbitals can distort a crystal far more than it really does."], "caution": "Some of these results are doubtful; see the notes after them.", "values": {"formation_energy_eV_per_atom": -1.729, "energy_above_hull_meV_per_atom": 29, "band_gap_eV": 1.06, "gap_is_direct": false, "least_direct_gap_eV": 1.08, "density_g_per_cm3": 5.11, "volume_Å3_per_atom": 11.19, "magnetic_order": "antiferromagnetic", "kind_of_order_is_decided_in_this_method": false, "net_moment_μB_per_formula_unit": 0.0, "dimensions_of_bonding": 3, "is_polar": true, "nearest_neighbours_Å": {"Ge–O": 1.73, "Fe–O": 1.96}, "neighbours": {"Fe1 and Fe3": "6 O at 2.05 to 2.25 Å [FeO₆ octahedron, angles 79 to 104°]", "Fe2": "8 O (4 at 2.11 to 2.14 and 4 at 2.60 to 2.83 Å)", "Fe4": "6 O at 1.96 to 2.15 Å [FeO₆ octahedron, angles 77 to 103°]", "Ge1 and Ge2": "4 O at 1.73 to 1.80 Å [GeO₄ tetrahedron, angles 97 to 126°]", "O1 and O4": "1 Ge at 1.76 Å and 2 Fe at 1.96 to 2.07 Å", "O2": "1 Ge at 1.74 Å and 3 Fe (1 at 2.00, 1 at 2.25 and 1 at 2.60 Å)", "O3 and O5": "1 Ge at 1.79 to 1.80 Å and 3 Fe at 2.11 to 2.16 Å", "O6": "1 Ge at 1.73 Å and 3 Fe (1 at 1.98, 1 at 2.21 and 1 at 2.83 Å)"}, "shortest_distances_of_other_pairs_Å": {"Fe–Ge": 2.87, "Fe–Fe": 3.07, "Ge–Ge": 3.74}, "lowest_mixture_of_other_formulas": [{"formula": "Fe2GeO4", "space_group": "Fd-3m", "share_of_atoms": 0.525, "formation_energy_eV_per_atom": -1.718, "structure_is_from": "the Materials Project"}, {"formula": "Fe2O3", "space_group": "R-3c", "share_of_atoms": 0.25, "formation_energy_eV_per_atom": -1.703, "structure_is_from": "the Materials Project"}, {"formula": "GeO2", "space_group": "P4_2/mnm", "share_of_atoms": 0.225, "formation_energy_eV_per_atom": -1.917, "structure_is_from": "the Materials Project"}], "energy_above_that_mixture_meV_per_atom": 29}, "structure": {"cell": {"a": 9.724, "b": 9.753, "c": 18.87}, "sites": [["Fe", "8a", 0, 0, 0], ["Fe", "8a", 0, 0, 0.2665], ["Fe", "8a", 0, 0, 0.5437], ["Fe", "16b", 0.0051, 0.2554, 0.146], ["Ge", "8a", 0, 0, 0.7705], ["Ge", "16b", 0.0459, 0.2018, 0.3962], ["O", "16b", 0.0776, 0.3613, 0.2266], ["O", "16b", 0.1016, 0.3656, 0.4187], ["O", "16b", 0.1093, 0.3748, 0.5754], ["O", "16b", 0.1126, 0.326, 0.0664], ["O", "16b", 0.1222, 0.1038, 0.4666], ["O", "16b", 0.1216, 0.3456, 0.8768]], "relaxed_in": "r²SCAN+U (U = 2.5 eV on Fe)", "before_relaxation": {"source": "a calculated one from the Materials Project", "space_group": "I-42d", "cell": {"a": 6.946, "c": 19.239}, "sites": [["Fe", "4a", 0, 0, 0], ["Fe", "8c", 0, 0, 0.2715], ["Fe", "8d", 0.2584, 0.25, 0.125], ["Ge", "4b", 0, 0, 0.5], ["Ge", "8d", 0.8414, 0.25, 0.125], ["O", "16e", 0.0155, 0.2264, 0.1949], ["O", "16e", 0.0305, 0.2328, 0.3507], ["O", "16e", 0.0592, 0.2124, 0.5471]]}}, "notes_on_the_results": {"notes": ["The crystal's relaxation began in space group I-42d with 40 atoms in the primitive cell, and didn't keep that symmetry.", "Through their 6 O, Fe1 and Fe3 each share edges with 4 Fe, and corners with 2 Fe (Fe–O–Fe 119 to 122°) and 6 Ge. Through its 8 O, Fe2 shares edges with 8 Fe and 4 Ge. Through its 6 O, Fe4 shares edges with 4 Fe and 1 Ge, and corners with 2 Fe (Fe–O–Fe 119 to 122°) and 4 Ge. Through its 4 O, Ge1 shares corners with 8 Fe. Through its 4 O, Ge2 shares edges with 3 Fe, and corners with 6 Fe.", "No other structure of this formula was found to lie lower.", "The magnetic order is undecided, since the lowest states are too close to rank with confidence.", "Occupations of the d shells' natural orbitals, out of 1 for each spin, with U = 2.5 eV on Fe: Fe2, majority 1.00 × 4, 0.99 and minority 0.99, 0.09, 0.07, 0.05, 0.03; Fe1, majority 1.00 × 3, 0.99 × 2 and minority 0.97, 0.12, 0.08, 0.03 × 2; Fe3, majority 1.00 × 3, 0.99 × 2 and minority 0.96, 0.11, 0.08, 0.03 × 2; Fe4, majority 1.00 × 3, 0.99 × 2 and minority 0.24, 0.23, 0.13, 0.09, 0.08.", "The electrons with a U may settle in several states, and this is the lowest that a search found in this cell. The orbitals with a U have less symmetry than the starting structure, and the atoms were free to follow.", "The band gap is indirect, from the zone-boundary point k = (0.5, 0.5, 0.5) to Γ. The least direct gap lies at Γ. Here k is in the reciprocal axes of the conventional cell."]}, "run_times": {"relaxation_and_ground_state": ["The learned potential PET-OMat, first guess at the structure, which DFT may not use (40 atoms): 11 s on 4 vCPUs (AMD EPYC).", "r²SCAN+U single point, 21 runs (40 atoms): from 36 s (32 k-points, light settings) to 4.8 min (32 k-points, spin-polarised, light settings) on 4 vCPUs, summing to 55 min.", "r²SCAN+U single point, 64 runs (40 atoms, spin-polarised): from 20 s to 1.8 min (both of those: 32 k-points, light settings) on 16 vCPUs, summing to 58 min.", "r²SCAN+U single point, 10 runs (spin-polarised, light settings): from 5 s (40 atoms, 32 k-points) to 5 s (80 atoms, 16 k-points) on one H100 GPU, summing to 51 s.", "r²SCAN+U search for the lowest filling of the orbitals, 3 runs (40 atoms, 9 k-points, spin-polarised, light settings): 2.6 to 26 min each on 4 vCPUs (Intel Xeon), summing to 37 min.", "r²SCAN+U relaxation, 5 runs (40 atoms, spin-polarised): from 36 s (36 k-points, 2 steps) to 3.0 min (32 k-points, 10 steps) on 16 vCPUs (AMD EPYC), summing to 8.8 min.", "r²SCAN+U relaxation, 2 runs (40 atoms, spin-polarised): 6 s (96 k-points, 2 steps) and 11 s (36 k-points, 8 steps) on one H100 GPU.", "r²SCAN+U single point (40 atoms, 32 k-points, spin-polarised): 4.8 min on 4 vCPUs (AMD EPYC 9R45).", "r²SCAN+U single point with band energies, 2 runs (40 atoms, 96 k-points, spin-polarised): 2.3 min (bands at 86 k-points) and 2.6 min (bands at 42 k-points) on 16 vCPUs (AMD EPYC).", "Together these used 26 vCPU-hours and 68 s of an H100."]}}